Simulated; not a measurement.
{"formula": "Ba7PS5", "space_group": "Cmcm", "property": "orbital make-up of the electronic states", "method": {"name": "r²SCAN+rVV10, with Löwdin's projections of the states", "program": "our DFT code", "known_error": "In our tests on 61 crystals, our DFT code and VASP agreed within 0.05 eV on a centre and 1 point on a share nine times in ten, but another choice of orbitals often changes a share by 10 to 60% of itself, and typically moves a centre by 0.1 eV, or by 0.3 for an early metal's d and 0.7 for a metal's p."}, "notes": ["Our DFT code projects the states on free atoms' orbitals, made orthogonal by Löwdin's method, and our own script averages over energy, so counts and shares are approximate.", "A shell's centre is the mean energy of the middle 80% of its filled states, over all its element's atoms, and its marks are the means around their 10% and 90% points. Its count includes its share of the bonds, so a formally empty shell has one too.", "Energies are from the Fermi level, and states are counted down to −17 eV. A shell may have gaps between its marks, so its centre is a mean and needn't be a level. Weight in a distant band can pull a mark far out, and the centre too.", "Densities of states are of both spins, and are converged to about 5%, except beside narrow peaks and in dips. Those at the Fermi level are averaged over about 0.1 eV, so beside a steep edge they take in its tail.", "The rest of the states lies in shells that aren't named, such as most elements' outer s, or in no orbital, as between the atoms. Most metals' empty p shells aren't projected on, so their neighbours' counts and shares take in part of that weight.", "The empty d shell of Ba is projected on for the shares, and not for the counts.", "The d shell of Ba is wide enough to take in part of the neighbours' states, so its weight at the Fermi level can be too high.", "These states are calculated without spin–orbit coupling, which would split Ba 5p.", "The remaining notes are on the crystal's structure and ground state.", "r²SCAN+rVV10 can give a metal moments that are too large, or that the real one lacks, and can choose the wrong order."], "caution": "The crystal's structure or ground state is in some doubt; see the notes after the results.", "values": {"filled_shells": {"Ba 5p": {"electrons_per_atom": 6.0, "centre_eV": -14.2, "lower_mark_eV": -14.9, "upper_mark_eV": -13.3}, "P 3p": {"electrons_per_atom": 4.9, "centre_eV": -1.78, "lower_mark_eV": -2.2, "upper_mark_eV": -1.5}, "S 3p": {"electrons_per_atom": 5.5, "centre_eV": -3.5, "lower_mark_eV": -4.1, "upper_mark_eV": -3.1}}, "states_at_the_fermi_level_per_eV_per_atom": 0.25, "mean_states_per_eV_per_atom_in_ranges_from_the_fermi_level": {"−1.5 to 0 eV": 0.081, "−0.3 to 0 eV": 0.25, "0 to 0.3 eV": 0.19, "0 to 1.5 eV": 0.46}, "shares_at_the_fermi_level_percent": {"Ba 5d": 76, "S 3p": 3, "P 3p": 3, "the rest": 18}, "states_at_the_fermi_level_per_eV_per_atom_of_its_element": {"Ba 5d": 0.35, "P 3p": 0.097, "S 3p": 0.022}}, "structure": {"cell": {"a": 4.517, "b": 14.826, "c": 26.542}, "sites": [["Ba", "4c", 0, 0.4521, 0.25], ["Ba", "8f", 0, 0.0882, 0.6088], ["Ba", "8f", 0, 0.1861, 0.1799], ["Ba", "8f", 0, 0.3632, 0.5359], ["P", "4c", 0, 0.7945, 0.25], ["S", "4a", 0, 0, 0], ["S", "8f", 0, 0.2742, 0.0736], ["S", "8f", 0, 0.4546, 0.6433]], "relaxed_in": "r²SCAN+rVV10", "starting_structure": "a calculated one from the Alexandria database"}, "ground_state": {"method": "r²SCAN+rVV10", "program": "our DFT code", "energy_above_hull_meV_per_atom": 39, "magnetic_order": "ferromagnetic", "kind_of_order_is_decided_in_this_method": false}, "notes_on_the_results": {"notes": ["Within 1.5 eV of the Fermi level the density of states, per eV and atom and averaged over about 0.1 eV, is highest (0.71) at +1.20 eV. Unaveraged, it is under 0.002, as in a gap or a very light band, from about −1.26 to −0.26 eV.", "The remaining notes are on the crystal's structure and ground state.", "The magnetic order is undecided, since a rougher run with opposed spins, which are slight within the atomic spheres, ended near or below parallel spins and wasn't followed up.", "The ground state's Fermi level lies about 0.3 eV above a gap of about 1.0 eV, with 2 electrons between them for every 26 atoms."]}, "run_times": {"this_property": ["Our DFT code, r²SCAN+rVV10 single point with density of states, 2 runs (26 atoms, 192 k-points, 675-point k-mesh for the density of states, spin-polarised): 5.4 to 6.8 min each on 16 vCPUs (AMD EPYC).", "Of these, the runs added for the analysis of the shells (methods run: r²SCAN+rVV10) used 86 vCPU-minutes.", "Of these, the runs added for the analysis of the Fermi level (methods run: r²SCAN+rVV10) used 1.8 vCPU-hours.", "A calculation may also rest on runs that weren't added for it."]}}